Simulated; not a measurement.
{"formula": "HfZrCoRh", "space_group": "F-43m", "property": "magnetic moments under pressure", "method": {"name": "r²SCAN, from cells of slightly less and more volume with the shape and atoms relaxed, at 0 K", "program": "dft", "known_error": "In our tests of r²SCAN on three strongly magnetic metals, the net moment's fall with pressure was within 12% of the measured one in two of them, but three times too small in YFe₂, and in 29 crystals whose d ln m/d ln V was 1 or more, another meta-GGA found no magnetic order in half, and typically differed by a factor of two in the rest."}, "notes": ["The values leave out spin–orbit coupling.", "The remaining notes are on the crystal's structure and ground state.", "r²SCAN puts the magnetic metals Cr, Fe and Co too low in energy beside many of their compounds, so one that has been made can seem unstable, most of all where that element is among its competing phases.", "r²SCAN can give a metal moments that are too large, or that the real one lacks, and can choose the wrong order."], "caution": "The crystal's structure or ground state is in some doubt; see the notes after the results.", "values": {"log_moment_slope_with_log_volume": 1.4, "hydrostatic_bulk_modulus_GPa": 160}, "structure": {"cell": {"a": 6.475}, "sites": [["Hf", "4a", 0, 0, 0], ["Zr", "4b", 0.5, 0.5, 0.5], ["Co", "4c", 0.25, 0.25, 0.25], ["Rh", "4d", 0.75, 0.75, 0.75]], "relaxed_in": "r²SCAN", "starting_structure": "a calculated one from the Alexandria database"}, "ground_state": {"method": "r²SCAN", "program": "dft", "energy_above_hull_meV_per_atom": 70, "magnetic_order": "ferromagnetic", "kind_of_order_is_decided_in_this_method": false}, "notes_on_the_results": {"notes": ["With 2% less and more volume (steps of 0.02 in ln V), and the shape and atoms relaxed, in the same magnetic order, the pressure changes by +3.32 and −3.07 GPa, which is a bulk modulus of 160 GPa.", "The integral of the spin density's size, which is 0.58 μB per atom, changes by −2.80% when squeezed and by +2.80% when stretched, so d ln m/d ln V is 1.40. The net moment changes by −0.028 and +0.024 μB per formula unit.", "The remaining notes are on the crystal's structure and ground state.", "The magnetic order is undecided, since the lowest states are too close to rank with confidence.", "A non-collinear magnetic order, of which none was calculated, is likely to be lower."]}, "run_times": {"this_property": ["r²SCAN relaxation in a fixed cell, 3 runs (4 atoms, 15×15×15 k-mesh, spin-polarised, 1 step): 14 to 23 s each on 16 vCPUs (Intel Xeon), summing to 57 s."]}}